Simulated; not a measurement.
{"material": "amorphous SiO₂/largely crystalline HfO₂ with an oxide layer of 50% Hg and 50% Ta", "family": "dipole layers between amorphous silica and largely crystalline hafnia", "design": {"dopant": "Hg", "codopant": "Ta", "share": 50}, "added_cations_1e14_per_cm2": {"Hg": 3.63, "Ta": 3.63}, "method": "Learned potentials made this structure. NEP89 quenched the two films, and PET-MAD relaxed them, and then, with every mass set to 25 u, melted the middle of the stack at 5000 K, held it at 3200 K for 4.5 ps, cooled it to 1400 K in 9 ps and then to 100 K, and relaxed it. r²SCAN at 500 eV (PAW, Γ point, dipole correction) then relaxed it for up to 12 steps, towards 0.12 eV/Å. Atoms tagged 0 stayed where the potentials put them, and those tagged 2 moved as one body. The undoped stacks' and crystalline oxides' values were calculated beforehand in the DFT code, with the same PAW files. A threshold shift is the vacuum step of a blank, which is the same stack with a layer of HfO₂, less this stack's.", "check_against_measurements": "This method missed its check: for six elements, differences between mean shifts were 0.32 V off, where 0.25 was allowed and predicting no change gives 0.44. That supports a large change's direction, and not its size. The other quantities are unchecked. No measured shift was compared for Hg.", "limits": "There is no silicon channel, gate metal or fixed charge, and the layer was put at the interface by hand. The potentials have no explicit long-range electrostatics. PET-MAD's energies favour large dipoles more than r²SCAN's do, so it probably exaggerates differences between layers. The slab's free faces can set its gap. The melt's height is fixed by an assumed volume for each oxide, which the added thickness mostly repeats.", "note": "This is one small glass. Its step scatters from glass to glass by 0.6 to 1.2 V, depending on the layer, so only the mean of many is a prediction. A state's shares are as the DFT code divides it among the atoms, and another division would give other shares.", "zero_of_the_shifts": "The blank only adds HfO₂ to HfO₂, which should shift nothing, yet its vacuum step lies 0.26 ± 0.05 V from that of the stack with no layer, for an unknown cause. So the zero of these shifts is unsure by about that much, and those from the blank were mostly more negative than the measured ones.", "left_out_of_the_mean_because": "the gap was under 0.2 eV", "r2SCAN": {"vacuum_step_hafnia_less_silica_eV": 0.302, "slab_gap_eV": 0.003, "highest_filled_state_shares": {"O": 0.72, "Si": 0.01, "Hf": 0.03, "Ta": 0.0, "Hg": 0.24}, "lowest_empty_state_shares": {"O": 0.58, "Si": 0.02, "Hf": 0.01, "Ta": 0.0, "Hg": 0.39}, "threshold_shift_V": -1.803, "largest_force_left_eV_per_angstrom": 0.116, "dopants": {"Hg": {"effective_coordination_number": 3.18, "oxygen_bond_angstrom": 2.22, "share_of_its_oxygens_on_Si": 0.54, "share_of_its_oxygens_on_Hf": 0.38}, "Ta": {"effective_coordination_number": 4.42, "oxygen_bond_angstrom": 1.895, "share_of_its_oxygens_on_Si": 0.22, "share_of_its_oxygens_on_Hf": 0.72}}, "Si_O_Si_bridges": 43, "oxygens_on_one_Si": 10, "O_O_bonds": 0}, "structure_from_the_learned_potentials": {"cell_angstrom": [10.5, 10.5, 30.0], "elements": "O Si O O O O Si O O O Si O O O Si O O Si O Si O Si O O O Si O Si Si O Si Si O O O O Si O O O O O Si O O O O O Si Si Si Si O O O O O O O O Si O O Si Si Si O O Si O Si O O Hf O Hf Hf Hf Hf O Hf O Hf Hf O O Hf O Hf O Hf O Hf O O Hf O O O Hf O Hf O O O O O O O O O O Hf O O O O O O O O O O O Hf Hf Hf O Hf O O Hf O O O O Hf O Hf O Hf O O O O Ta O O O Ta Hg O O O Hg O Ta Hg O O O O Ta Hg O O", "tags": "0101000010011010010001010111010000100011110111101101010110111110100100111122112212211212121122221111122122211221212221111222122111121211122221211111111111111111111111", "positions_angstrom": [[2.121, 7.28, 5.491], [6.22, 9.334, 10.068], [10.264, 1.556, 8.226], [4.326, 1.391, 14.633], [2.691, 8.242, 7.98], [8.355, 8.876, 7.045], [4.831, 10.38, 6.374], [0.05, 10.174, 6.265], [5.678, 3.102, 10.069], [6.27, 8.581, 8.613], [0.687, 0.964, 7.002], [2.1, 9.17, 11.318], [1.116, 2.487, 10.411], [10.127, 7.461, 5.862], [1.126, 7.918, 11.489], [0.096, 8.623, 8.278], [5.405, 4.219, 6.64], [5.89, 4.714, 10.156], [1.073, 3.748, 7.83], [0.381, 2.865, 8.985], [3.674, 9.359, 5.796], [8.93, 5.011, 10.269], [3.021, 3.514, 5.968], [9.133, 6.638, 10.147], [0.8, 4.905, 5.507], [3.84, 1.346, 13.099], [5.474, 5.406, 11.537], [7.896, 9.674, 17.898], [0.868, 6.426, 6.074], [7.443, 4.829, 9.809], [1.425, 3.586, 6.255], [3.498, 0.993, 8.597], [4.831, 1.484, 5.9], [4.603, 10.494, 7.967], [6.244, 0.464, 10.282], [6.742, 6.724, 6.883], [9.913, 8.779, 6.815], [4.023, 2.496, 8.199], [3.359, 0.604, 10.146], [2.183, 5.428, 14.672], [4.98, 2.041, 12.209], [8.16, 6.948, 12.621], [6.857, 8.356, 7.127], [10.154, 5.763, 13.961], [1.598, 6.854, 12.596], [9.78, 3.983, 9.41], [9.174, 4.68, 11.83], [1.055, 6.288, 7.693], [1.177, 5.504, 13.427], [8.764, 5.535, 13.148], [1.317, 7.613, 8.583], [8.693, 7.73, 11.284], [0.813, 2.128, 5.852], [10.107, 8.449, 11.676], [2.126, 0.716, 7.745], [3.901, 10.285, 12.662], [10.168, 2.128, 12.721], [6.137, 9.443, 6.131], [7.525, 2.251, 11.808], [1.356, 7.127, 10.091], [3.55, 9.83, 11.168], [1.313, 4.228, 12.45], [2.362, 1.907, 12.741], [5.452, 5.758, 7.254], [6.149, 1.921, 11.087], [3.242, 7.932, 6.462], [4.287, 6.706, 6.647], [4.764, 8.864, 10.674], [4.372, 2.923, 6.656], [5.309, 5.519, 8.86], [1.044, 2.634, 12.101], [7.522, 8.745, 10.856], [2.451, 9.753, 18.825], [7.878, 5.684, 19.135], [2.572, 3.333, 22.488], [4.322, 4.747, 22.974], [4.511, 5.618, 18.856], [9.462, 3.031, 20.403], [4.322, 9.994, 22.988], [6.076, 5.859, 22.694], [6.091, 8.477, 20.33], [9.571, 3.329, 22.492], [0.822, 4.745, 22.974], [0.72, 5.685, 19.131], [4.255, 7.248, 20.096], [2.572, 0.607, 22.692], [9.444, 8.418, 20.392], [4.321, 8.62, 24.459], [2.694, 8.54, 20.402], [7.818, 3.372, 24.447], [5.657, 7.646, 16.442], [2.197, 1.971, 18.685], [9.573, 2.078, 24.076], [2.571, 8.581, 22.504], [4.318, 3.375, 24.445], [0.823, 9.993, 22.988], [7.752, 2.014, 20.297], [7.976, 8.394, 16.857], [0.714, 9.737, 20.784], [8.33, 2.404, 13.637], [9.836, 2.045, 18.505], [7.824, 4.745, 22.977], [0.821, 6.179, 24.505], [7.822, 9.607, 20.959], [4.322, 0.936, 24.504], [6.069, 3.335, 22.49], [6.069, 8.582, 22.504], [0.875, 4.493, 20.852], [6.138, 4.397, 19.009], [0.822, 0.935, 24.506], [0.825, 3.374, 24.445], [9.291, 9.743, 18.769], [2.572, 7.326, 24.083], [4.332, 4.549, 20.832], [7.827, 6.179, 24.508], [9.572, 0.602, 22.696], [6.074, 0.607, 22.694], [9.586, 4.485, 19.006], [7.442, 0.742, 14.27], [1.277, 8.216, 15.445], [7.675, 7.18, 20.55], [9.573, 5.857, 22.69], [9.57, 8.578, 22.503], [4.322, 6.18, 24.503], [6.042, 3.011, 20.447], [7.82, 9.992, 22.99], [6.072, 2.083, 24.075], [7.81, 4.524, 13.946], [2.6, 3.158, 20.29], [7.88, 4.532, 20.896], [0.709, 1.923, 20.672], [2.573, 2.084, 24.073], [4.407, 9.656, 20.908], [2.571, 5.859, 22.689], [3.755, 7.251, 17.352], [6.195, 6.948, 18.396], [0.846, 0.602, 19.12], [7.822, 0.934, 24.509], [9.574, 7.325, 24.083], [0.822, 8.62, 24.459], [6.074, 7.328, 24.085], [7.953, 5.017, 17.094], [7.817, 8.619, 24.461], [5.486, 1.572, 17.261], [7.919, 0.505, 16.906], [2.433, 6.858, 15.972], [4.148, 7.291, 14.862], [0.45, 0.347, 16.849], [1.135, 7.251, 20.289], [5.954, 0.935, 15.555], [4.028, 0.51, 18.197], [9.535, 6.982, 18.905], [2.645, 4.75, 18.907], [4.345, 2.035, 20.272], [4.815, 6.409, 13.155], [5.1, 5.089, 16.714], [9.561, 1.494, 16.77], [2.866, 4.813, 10.137], [6.495, 9.578, 18.666], [1.246, 6.143, 17.203], [6.687, 6.537, 15.143], [5.64, 9.58, 15.881], [6.705, 4.727, 15.84], [9.886, 8.198, 16.163], [6.725, 2.854, 15.314], [9.59, 2.616, 15.329]]}, "structure_after_r2SCAN": {"cell_angstrom": [10.5, 10.5, 30.0], "elements": "O Si O O O O Si O O O Si O O O Si O O Si O Si O Si O O O Si O Si Si O Si Si O O O O Si O O O O O Si O O O O O Si Si Si Si O O O O O O O O Si O O Si Si Si O O Si O Si O O Hf O Hf Hf Hf Hf O Hf O Hf Hf O O Hf O Hf O Hf O Hf O O Hf O O O Hf O Hf O O O O O O O O O O Hf O O O O O O O O O O O Hf Hf Hf O Hf O O Hf O O O O Hf O Hf O Hf O O O O Ta O O O Ta Hg O O O Hg O Ta Hg O O O O Ta Hg O O", "tags": "0101000010011010010001010111010000100011110111101101010110111110100100111122112212211212121122221111122122211221212221111222122111121211122221211111111111111111111111", "positions_angstrom": [[2.121, 7.28, 5.491], [6.293, 9.303, 10.073], [10.264, 1.556, 8.226], [4.568, 1.321, 14.583], [2.691, 8.242, 7.98], [8.355, 8.876, 7.045], [4.831, 10.38, 6.374], [0.05, 10.174, 6.265], [5.882, 3.043, 9.942], [6.27, 8.581, 8.613], [0.687, 0.964, 7.002], [2.156, 9.189, 11.225], [1.259, 2.615, 10.346], [10.127, 7.461, 5.862], [1.217, 7.93, 11.463], [0.096, 8.623, 8.278], [5.405, 4.219, 6.64], [5.881, 4.652, 10.144], [1.073, 3.748, 7.83], [0.381, 2.865, 8.985], [3.674, 9.359, 5.796], [9.001, 5.022, 10.277], [3.021, 3.514, 5.968], [9.232, 6.636, 10.026], [0.8, 4.905, 5.507], [4.022, 1.329, 13.07], [4.985, 5.15, 11.409], [8.303, 9.504, 17.802], [0.868, 6.426, 6.074], [7.41, 5.033, 10.275], [1.425, 3.586, 6.255], [3.498, 0.993, 8.597], [4.831, 1.484, 5.9], [4.603, 10.494, 7.967], [6.388, 0.424, 10.236], [6.742, 6.724, 6.883], [9.913, 8.779, 6.815], [4.023, 2.496, 8.199], [3.415, 0.629, 10.149], [2.567, 5.404, 14.518], [5.141, 1.982, 12.115], [8.363, 6.853, 12.574], [6.857, 8.356, 7.127], [10.419, 5.718, 13.979], [1.747, 6.914, 12.578], [9.644, 3.899, 9.336], [9.57, 4.742, 11.755], [1.055, 6.288, 7.693], [1.437, 5.531, 13.405], [9.056, 5.479, 13.115], [1.317, 7.613, 8.583], [8.792, 7.678, 11.228], [0.813, 2.128, 5.852], [10.191, 8.439, 11.596], [2.126, 0.716, 7.745], [3.956, 10.268, 12.643], [10.381, 2.138, 12.612], [6.137, 9.443, 6.131], [7.704, 2.245, 11.735], [1.437, 7.085, 10.08], [3.615, 9.84, 11.146], [1.574, 4.285, 12.36], [2.572, 1.97, 12.702], [5.452, 5.758, 7.254], [6.334, 1.883, 11.022], [3.242, 7.932, 6.462], [4.287, 6.706, 6.647], [4.826, 8.869, 10.666], [4.372, 2.923, 6.656], [5.309, 5.519, 8.86], [1.252, 2.682, 12.063], [7.573, 8.653, 10.846], [2.926, 9.545, 18.718], [8.345, 5.452, 19.015], [3.058, 3.065, 22.374], [4.808, 4.479, 22.86], [4.97, 5.374, 18.805], [9.948, 2.816, 20.294], [4.808, 9.726, 22.873], [6.562, 5.591, 22.58], [6.549, 8.216, 20.23], [10.057, 3.061, 22.378], [1.308, 4.476, 22.86], [1.189, 5.432, 19.023], [4.71, 6.983, 20.045], [3.058, 0.339, 22.577], [9.938, 8.159, 20.263], [4.807, 8.352, 24.345], [3.174, 8.295, 20.304], [8.304, 3.104, 24.333], [6.093, 7.527, 16.429], [2.666, 1.723, 18.557], [10.059, 1.81, 23.962], [3.057, 8.313, 22.39], [4.804, 3.107, 24.331], [1.309, 9.725, 22.873], [8.233, 1.772, 20.193], [8.333, 8.224, 16.759], [1.179, 9.492, 20.638], [8.547, 2.272, 13.59], [10.291, 1.814, 18.421], [8.31, 4.477, 22.863], [1.307, 5.911, 24.391], [8.294, 9.356, 20.816], [4.808, 0.668, 24.39], [6.555, 3.067, 22.376], [6.555, 8.314, 22.39], [1.331, 4.222, 20.722], [6.614, 4.174, 18.902], [1.308, 0.667, 24.392], [1.311, 3.105, 24.331], [9.716, 9.511, 18.649], [3.058, 7.058, 23.969], [4.819, 4.278, 20.716], [8.313, 5.911, 24.394], [10.058, 0.334, 22.582], [6.56, 0.339, 22.58], [10.048, 4.256, 18.872], [7.662, 0.585, 14.134], [1.694, 8.06, 15.539], [8.184, 6.935, 20.453], [10.059, 5.589, 22.576], [10.056, 8.31, 22.389], [4.808, 5.912, 24.389], [6.523, 2.773, 20.337], [8.306, 9.724, 22.875], [6.558, 1.815, 23.961], [8.108, 4.407, 13.83], [3.091, 2.912, 20.197], [8.361, 4.273, 20.765], [1.219, 1.67, 20.533], [3.059, 1.815, 23.959], [4.887, 9.406, 20.772], [3.057, 5.591, 22.575], [4.184, 7.15, 17.34], [6.642, 6.746, 18.351], [1.291, 0.338, 18.996], [8.308, 0.666, 24.395], [10.06, 7.057, 23.969], [1.308, 8.352, 24.345], [6.56, 7.06, 23.971], [8.358, 4.785, 16.972], [8.303, 8.351, 24.347], [5.911, 1.439, 17.179], [8.343, 0.326, 16.81], [2.869, 6.711, 15.988], [4.567, 7.154, 14.865], [0.861, 0.147, 16.716], [1.602, 7.017, 20.149], [6.225, 0.8, 15.445], [4.509, 0.291, 18.134], [10.012, 6.761, 18.736], [3.118, 4.495, 18.83], [4.832, 1.786, 20.12], [4.949, 6.226, 13.144], [5.464, 4.949, 16.649], [9.978, 1.307, 16.677], [2.858, 4.876, 10.151], [6.895, 9.374, 18.562], [1.721, 5.788, 17.084], [7.08, 6.399, 15.104], [5.955, 9.458, 15.82], [7.06, 4.588, 15.756], [10.278, 8.007, 16.17], [6.99, 2.723, 15.149], [9.858, 2.415, 15.219]]}, "run_times": ["melt and quench of 2 cells with the learned potential PET-MAD, 64 runs (166 atoms): 2,967 to 5,848 s each on 4 vCPUs (AMD EPYC, Intel Xeon).", "r²SCAN relaxation, 120 runs (166 atoms): 178 to 1,209 s each on 16 vCPUs (AMD EPYC, Intel Xeon).", "HSE06 single point, 3 runs (166 atoms): 631 to 930 s each on 16 vCPUs (AMD EPYC, Intel Xeon)."]}